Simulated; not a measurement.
{"formula": "HfIr6Ga5", "space_group": "Immm", "property": "Bader charges", "method": {"name": "r²SCAN, with Bader's analysis of the density", "program": "our DFT code", "known_error": "In our tests on over 100 crystals, our DFT code's and VASP's mean charges of an element differed by 0.01 e in the median, and by about 0.3 e at most, in perchlorates, where our DFT code's match a calculation with all the electrons."}, "notes": ["Sites are numbered by element in the order of the structure's list, and are given only where an element's atoms differ by 0.05 e or more.", "A Bader charge is not an oxidation state: in a salt it's usually smaller, and in an alloy it also counts how the atoms share the space.", "Our own script averages the atoms' charges, and gives any maximum of the density on a bond between two like atoms of a non-metal or metalloid to those atoms.", "Electrons between the atoms, as in an electride, count as an atom's unless the density has a maximum there.", "The values leave out spin–orbit coupling."], "values": {"mean_charges_e": {"Hf": 1.85, "Ir": -0.98, "Ga": 0.8}, "charges_of_unlike_sites_e": {"Ir1": -1.05, "Ir2": -0.94, "Ga1": 0.87, "Ga2": 0.86, "Ga3": 0.71}, "mean_basin_volumes_Å3": {"Hf": 11.2, "Ir": 18.5, "Ga": 10.3}}, "structure": {"cell": {"a": 4.162, "b": 6.693, "c": 12.449}, "sites": [["Hf", "2a", 0, 0, 0], ["Ir", "4h", 0, 0.2319, 0.5], ["Ir", "8l", 0, 0.2582, 0.1701], ["Ga", "2d", 0.5, 0, 0.5], ["Ga", "4i", 0, 0, 0.3296], ["Ga", "4j", 0.5, 0, 0.1618]], "relaxed_in": "r²SCAN", "starting_structure": "a calculated one from the Alexandria database"}, "ground_state": {"method": "r²SCAN", "program": "our DFT code", "energy_above_hull_meV_per_atom": 53, "magnetic_order": "none"}, "run_times": {"this_property": ["Our DFT code, r²SCAN single point with Bader charges (12 atoms, 480 k-points): 79 s on 4 vCPUs (Intel Xeon)."]}}